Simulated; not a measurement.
{"material": "amorphous B₀.₇Sc₀.₃O₁.₅ on AlGaAs₂", "family": "amorphous insulators on silicon, germanium and other cubic channels", "design": {"channel": "AlGaAs2", "host": "B", "guest": "Sc", "share": 0.3, "nitrogen": 0}, "what": "one periodic stack of amorphous B₀.₇Sc₀.₃O₁.₅ and AlGaAs₂(001), with two interfaces", "formula": "Al24Ga24Sc18As40B42O102", "method": "A stack is periodic, with two abrupt interfaces on AlGaAs₂(001), and has no native oxide, interlayer, hydrogen or fixed charge. Both of the channel's faces end in Al and Ga. The insulator has just enough extra anions to take the electrons of the faces' cut bonds. The channel is an unstrained, ordered cell of eight atoms, and not a random alloy. The insulator was melted and quenched between the faces by the learned potential PET-MAD, with every mass set to 25 u, under restraints that keep the channel whole, its back bonds free of anions, the anions apart and the film unpolarised. Then r²SCAN relaxed it for up to about eight steps at one k-point, with the channel's inner planes held, and lined up the two sides by the potentials at their atoms. The insulator's edges are medians over 6 cells of the glass alone, which PET-MAD quenched and r²SCAN relaxed. They are from PBE0 with 1/ε∞ of exact exchange, in one snapshot of PET-MAD's zero-point and 300 K vibrations. The channel's edges are HSE06's at r²SCAN's lattice, with the valence edge raised as spin–orbit coupling raises r²SCAN's. The code is our DFT code, but for the channel's lattice and spin–orbit shift and the glass's ε∞, which are VASP's.", "check_against_measurements": {"summary": "This method failed its check, against internal photoemission from one group on 12 channels and photoemission from seven groups on silicon. Between channels, a change in the insulator's conduction edge over the channel's valence edge was 0.68 eV off (root mean square), where 0.5 was allowed and predicting no change gives 0.70. A change of insulator was 0.69 eV off for electrons, against 0.64, and 0.87 for holes, against 0.92. Without silica, both were about twice as far off as predicting no change. Against internal photoemission, the conduction edges of insulators other than silica lay 0.5 eV too low on silicon, on average, and 0.5 eV too high on germanium. Barriers for holes were 0.7 eV too high on average, and Al₂O₃'s and HfO₂'s on silicon 0.9 to 2.3 eV too high. Nine of the alloy channels weren't compared, SiGe among them. The channel's gap, which the barrier for electrons subtracts, is unchecked, as are the density, the permittivity and the bonds.", "properties": {}}, "caveats": ["The potential feels no long-range field, and it sets where the ions near the interface end up, and so the interface's dipole. Melting eight pairs again in r²SCAN moved their mean barriers by up to 0.7 eV, and the standard errors leave that out.", "A stack has a gap if r²SCAN gives it over 0.3 eV at its one k-point. The others are averaged in, and the mean is unsound if they are the majority.", "By our own rule, a cell is partly crystallised if its cations' strongest Bragg peak is over half a perfect crystal's. Glassy ones have 0.15 to 0.4 of it, and some lie between.", "The hybrid's gaps of these glasses can miss those of real films by about 2 eV either way. Silica's is 9.9 eV against a measured 8.9 (Afanas'ev and Stesmans, 2000)."], "this_stack": {"electron_barrier_ev": 2.621, "hole_barrier_ev": 3.878, "r2scan_gap_at_one_k_point_ev": 2.062}, "mean_of_all_stacks": {"electron_barrier_ev": 2.104, "hole_barrier_ev": 4.394, "percent_with_a_gap": 100.0}, "partly_crystallised": false, "strongest_bragg_peak_of_the_cations": 0.125, "mean_atom_of_the_channel_faces": {"bonds_to_insulator_anions": 2.125, "bonds_to_insulator_cations": 0.062, "bonds_along_the_face": 0.0, "share_with_under_four_bonds": 0.062}, "largest_force_left_ev_angstrom": 0.069, "quench_ps": 13.8, "structure_from_learned_potential": {"lattice_angstrom": [[11.347, 0.0, 0.0], [0.0, 11.347, 0.0], [0.0, 0.0, 34.267]], "sites_fractional": [["Al", 0.9633, 0.0106, 0.4306], ["Ga", 0.2136, 0.2217, 0.4124], ["Al", 0.0278, 0.4808, 0.42], ["Ga", 0.2735, 0.7781, 0.4042], ["Al", 0.5032, 0.0035, 0.4238], ["Ga", 0.6952, 0.2119, 0.4009], ["Al", 0.4815, 0.5242, 0.4173], ["Ga", 0.7996, 0.7631, 0.409], ["As", 0.1296, 0.3717, 0.3699], ["As", 0.3716, 0.1164, 0.377], ["As", 0.1141, 0.8943, 0.3775], ["As", 0.3761, 0.6297, 0.3672], ["As", 0.6149, 0.3924, 0.3754], ["As", 0.8695, 0.1197, 0.3747], ["As", 0.6356, 0.8744, 0.3765], ["As", 0.9004, 0.6098, 0.3739], ["Al", 0.9965, 0.2476, 0.3319], ["Ga", 0.2478, 0.9995, 0.3325], ["Al", 0.0073, 0.7529, 0.3333], ["Ga", 0.2512, 0.4989, 0.3295], ["Al", 0.4928, 0.2519, 0.3339], ["Ga", 0.7474, 0.9947, 0.3315], ["Al", 0.5113, 0.7576, 0.3316], ["Ga", 0.7552, 0.503, 0.3329], ["As", 0.1246, 0.125, 0.2898], ["As", 0.3754, 0.375, 0.2898], ["As", 0.1246, 0.625, 0.2898], ["As", 0.3754, 0.875, 0.2898], ["As", 0.6246, 0.125, 0.2898], ["As", 0.8754, 0.375, 0.2898], ["As", 0.6246, 0.625, 0.2898], ["As", 0.8754, 0.875, 0.2898], ["Al", 0.0, 0.0, 0.2484], ["Ga", 0.25, 0.25, 0.2484], ["Al", 0.0, 0.5, 0.2484], ["Ga", 0.25, 0.75, 0.2484], ["Al", 0.5, 0.0, 0.2484], ["Ga", 0.75, 0.25, 0.2484], ["Al", 0.5, 0.5, 0.2484], ["Ga", 0.75, 0.75, 0.2484], ["As", 0.1246, 0.375, 0.207], ["As", 0.3754, 0.125, 0.207], ["As", 0.1246, 0.875, 0.207], ["As", 0.3754, 0.625, 0.207], ["As", 0.6246, 0.375, 0.207], ["As", 0.8754, 0.125, 0.207], ["As", 0.6246, 0.875, 0.207], ["As", 0.8754, 0.625, 0.207], ["Al", 0.0, 0.25, 0.1656], ["Ga", 0.25, 0.0, 0.1656], ["Al", 0.0, 0.75, 0.1656], ["Ga", 0.25, 0.5, 0.1656], ["Al", 0.5, 0.25, 0.1656], ["Ga", 0.75, 0.0, 0.1656], ["Al", 0.5, 0.75, 0.1656], ["Ga", 0.75, 0.5, 0.1656], ["As", 0.1246, 0.125, 0.1242], ["As", 0.3754, 0.375, 0.1242], ["As", 0.1246, 0.625, 0.1242], ["As", 0.3754, 0.875, 0.1242], ["As", 0.6246, 0.125, 0.1242], ["As", 0.8754, 0.375, 0.1242], ["As", 0.6246, 0.625, 0.1242], ["As", 0.8754, 0.875, 0.1242], ["Al", 0.9995, 0.002, 0.0828], ["Ga", 0.2513, 0.2509, 0.0828], ["Al", 0.0027, 0.4983, 0.0838], ["Ga", 0.2488, 0.7515, 0.0815], ["Al", 0.4996, 0.003, 0.0816], ["Ga", 0.7505, 0.2474, 0.0814], ["Al", 0.498, 0.4986, 0.0825], ["Ga", 0.7491, 0.7514, 0.0856], ["As", 0.1304, 0.3804, 0.042], ["As", 0.3798, 0.1357, 0.0396], ["As", 0.1168, 0.874, 0.0403], ["As", 0.3773, 0.6277, 0.0406], ["As", 0.6142, 0.3653, 0.0414], ["As", 0.8846, 0.1296, 0.0395], ["As", 0.6316, 0.875, 0.0436], ["As", 0.8767, 0.6287, 0.0465], ["Al", 0.0208, 0.253, 0.9983], ["Ga", 0.2331, 0.0219, 0.0063], ["Al", 0.9775, 0.7543, 0.9991], ["Ga", 0.2671, 0.4899, 0.9993], ["Al", 0.5005, 0.2516, 0.9895], ["Ga", 0.7848, 0.9692, 0.0048], ["Al", 0.5228, 0.7385, 0.0021], ["Ga", 0.7331, 0.5147, 0.0124], ["O", 0.6858, 0.1315, 0.8171], ["Sc", 0.8744, 0.9305, 0.9221], ["O", 0.5049, 0.9307, 0.5416], ["O", 0.9196, 0.0222, 0.484], ["B", 0.1506, 0.2353, 0.7723], ["B", 0.0785, 0.5617, 0.9492], ["O", 0.1317, 0.1485, 0.9806], ["O", 0.9798, 0.2398, 0.582], ["B", 0.2182, 0.2123, 0.895], ["Sc", 0.4209, 0.8039, 0.4746], ["O", 0.1474, 0.3254, 0.7985], ["O", 0.3224, 0.1545, 0.8831], ["O", 0.3615, 0.043, 0.7673], ["O", 0.5973, 0.1316, 0.98], ["Sc", 0.9872, 0.1054, 0.5397], ["O", 0.4823, 0.9346, 0.6119], ["O", 0.9571, 0.6347, 0.8012], ["Sc", 0.7782, 0.1295, 0.7671], ["O", 0.0543, 0.5619, 0.7495], ["O", 0.5293, 0.1318, 0.5222], ["O", 0.995, 0.0286, 0.9477], ["O", 0.3856, 0.725, 0.6967], ["B", 0.2333, 0.4902, 0.5778], ["B", 0.7641, 0.8262, 0.8517], ["B", 0.2529, 0.0865, 0.5721], ["O", 0.9079, 0.029, 0.872], ["B", 0.4656, 0.0169, 0.7463], ["O", 0.6069, 0.7813, 0.4867], ["B", 0.2157, 0.8982, 0.6289], ["O", 0.9236, 0.1027, 0.803], ["O", 0.0338, 0.2391, 0.5004], ["B", 0.9554, 0.3452, 0.5895], ["O", 0.7948, 0.578, 0.8417], ["Sc", 0.452, 0.6033, 0.7848], ["Sc", 0.236, 0.4885, 0.8828], ["O", 0.6202, 0.6344, 0.9831], ["Sc", 0.2049, 0.2739, 0.5213], ["O", 0.8769, 0.4604, 0.7695], ["O", 0.9331, 0.4508, 0.5984], ["O", 0.942, 0.3899, 0.7071], ["O", 0.1844, 0.1842, 0.67], ["O", 0.3863, 0.4232, 0.4364], ["O", 0.3868, 0.3876, 0.9799], ["B", 0.2304, 0.0285, 0.7604], ["O", 0.2595, 0.727, 0.4593], ["B", 0.3369, 0.4775, 0.7267], ["O", 0.607, 0.117, 0.429], ["O", 0.274, 0.5522, 0.6047], ["O", 0.7504, 0.4953, 0.96], ["O", 0.2795, 0.7991, 0.6321], ["O", 0.2879, 0.9631, 0.958], ["O", 0.8744, 0.849, 0.9785], ["O", 0.0012, 0.503, 0.9254], ["B", 0.2294, 0.1088, 0.6419], ["O", 0.1316, 0.2464, 0.7326], ["O", 0.1182, 0.8491, 0.8927], ["B", 0.8746, 0.3753, 0.739], ["O", 0.1548, 0.7889, 0.827], ["O", 0.6093, 0.7779, 0.6616], ["Sc", 0.5151, 0.2065, 0.883], ["B", 0.506, 0.0182, 0.513], ["O", 0.8689, 0.7743, 0.8424], ["O", 0.4444, 0.5028, 0.7384], ["O", 0.908, 0.8591, 0.4374], ["O", 0.1932, 0.047, 0.7221], ["O", 0.2842, 0.4914, 0.6908], ["O", 0.7956, 0.7809, 0.5172], ["B", 0.8067, 0.0335, 0.5043], ["B", 0.2038, 0.8949, 0.8152], ["O", 0.1655, 0.6478, 0.8794], ["O", 0.1184, 0.5774, 0.4444], ["B", 0.3803, 0.3328, 0.461], ["O", 0.0477, 0.6605, 0.9687], ["O", 0.4514, 0.8338, 0.972], ["O", 0.7444, 0.0139, 0.9532], ["O", 0.7337, 0.8593, 0.8887], ["B", 0.7037, 0.7256, 0.6547], ["B", 0.223, 0.4232, 0.7929], ["O", 0.5679, 0.0539, 0.7677], ["O", 0.1865, 0.4284, 0.5512], ["O", 0.3067, 0.7046, 0.764], ["B", 0.5854, 0.7783, 0.812], ["O", 0.3288, 0.9958, 0.5675], ["Sc", 0.3425, 0.1336, 0.8218], ["B", 0.416, 0.3834, 0.9397], ["B", 0.0221, 0.2521, 0.4609], ["Sc", 0.9538, 0.6125, 0.6243], ["O", 0.5874, 0.7133, 0.7802], ["O", 0.7262, 0.6599, 0.4451], ["O", 0.5157, 0.6332, 0.4536], ["O", 0.5149, 0.4836, 0.8211], ["O", 0.4415, 0.2807, 0.8289], ["O", 0.6047, 0.3466, 0.8639], ["O", 0.2423, 0.1538, 0.6059], ["B", 0.0824, 0.1029, 0.9458], ["O", 0.1851, 0.7346, 0.7105], ["O", 0.8283, 0.9885, 0.7332], ["O", 0.2608, 0.9707, 0.8389], ["B", 0.6404, 0.0763, 0.9482], ["B", 0.1489, 0.6707, 0.4669], ["Sc", 0.7291, 0.4725, 0.8806], ["O", 0.9833, 0.3549, 0.4456], ["O", 0.8579, 0.3739, 0.9003], ["B", 0.7093, 0.842, 0.5008], ["Sc", 0.1143, 0.7293, 0.765], ["O", 0.1722, 0.1118, 0.5435], ["O", 0.0791, 0.57, 0.6604], ["O", 0.8007, 0.6731, 0.6483], ["B", 0.913, 0.0678, 0.8378], ["O", 0.9644, 0.3197, 0.9582], ["O", 0.4738, 0.2975, 0.4832], ["Sc", 0.2475, 0.6408, 0.6582], ["O", 0.8068, 0.2789, 0.7458], ["B", 0.5859, 0.0789, 0.8074], ["O", 0.9674, 0.8216, 0.7469], ["B", 0.6678, 0.5784, 0.9489], ["Sc", 0.239, 0.9698, 0.8974], ["B", 0.9391, 0.3961, 0.9277], ["O", 0.4891, 0.284, 0.9368], ["O", 0.189, 0.1294, 0.787], ["O", 0.1879, 0.9181, 0.7764], ["O", 0.5032, 0.0521, 0.8369], ["O", 0.405, 0.8976, 0.9077], ["B", 0.0416, 0.8539, 0.5829], ["O", 0.259, 0.4906, 0.822], ["Sc", 0.4468, 0.8669, 0.6643], ["B", 0.1441, 0.7568, 0.8684], ["O", 0.5893, 0.0698, 0.9117], ["B", 0.6238, 0.6844, 0.4611], ["O", 0.0084, 0.7426, 0.592], ["O", 0.1852, 0.3204, 0.8901], ["O", 0.0643, 0.1552, 0.437], ["B", 0.5192, 0.3768, 0.8355], ["O", 0.6818, 0.8567, 0.8231], ["O", 0.4676, 0.9823, 0.4767], ["O", 0.6399, 0.5958, 0.9122], ["B", 0.4566, 0.2267, 0.5159], ["O", 0.2709, 0.2726, 0.4636], ["O", 0.1916, 0.5173, 0.9525], ["O", 0.2501, 0.4343, 0.7533], ["O", 0.3864, 0.4515, 0.9103], ["O", 0.0035, 0.9156, 0.5503], ["B", 0.8983, 0.9044, 0.7396], ["O", 0.0796, 0.717, 0.4947], ["O", 0.1144, 0.9183, 0.6081], ["O", 0.4073, 0.8644, 0.4225], ["B", 0.4427, 0.9559, 0.5766], ["B", 0.8694, 0.6575, 0.8287], ["O", 0.4701, 0.9705, 0.7114], ["O", 0.2588, 0.9937, 0.6505], ["B", 0.3862, 0.8954, 0.9475], ["Sc", 0.9517, 0.8278, 0.4988], ["O", 0.7129, 0.9613, 0.4934], ["B", 0.169, 0.1546, 0.7079], ["Sc", 0.1018, 0.4525, 0.7052], ["O", 0.1413, 0.1242, 0.9109], ["O", 0.8107, 0.1029, 0.535], ["B", 0.9575, 0.5464, 0.7729], ["B", 0.3, 0.7262, 0.7244], ["O", 0.3667, 0.2504, 0.5399], ["Sc", 0.5557, 0.908, 0.8741], ["O", 0.4959, 0.7831, 0.8387]]}, "structure_after_r2scan": {"lattice_angstrom": [[11.347, 0.0, 0.0], [0.0, 11.347, 0.0], [0.0, 0.0, 34.267]], "sites_fractional": [["Al", 0.9577, 0.0116, 0.4284], ["Ga", 0.2079, 0.2217, 0.4105], ["Al", 0.0237, 0.4836, 0.4179], ["Ga", 0.2725, 0.7774, 0.4032], ["Al", 0.5004, 0.0016, 0.4223], ["Ga", 0.6947, 0.212, 0.4007], ["Al", 0.479, 0.5196, 0.4164], ["Ga", 0.7959, 0.7629, 0.408], ["As", 0.1283, 0.3733, 0.3689], ["As", 0.3681, 0.1183, 0.3768], ["As", 0.1137, 0.894, 0.3774], ["As", 0.3744, 0.6285, 0.367], ["As", 0.6158, 0.3919, 0.3753], ["As", 0.8664, 0.1211, 0.3732], ["As", 0.6343, 0.8736, 0.3757], ["As", 0.8977, 0.6109, 0.3731], ["Al", 0.996, 0.2478, 0.3314], ["Ga", 0.2473, 0.9994, 0.3322], ["Al", 0.007, 0.7528, 0.333], ["Ga", 0.251, 0.4989, 0.329], ["Al", 0.4924, 0.252, 0.3339], ["Ga", 0.7461, 0.9944, 0.331], ["Al", 0.5098, 0.7561, 0.3314], ["Ga", 0.7543, 0.5026, 0.3324], ["As", 0.1246, 0.125, 0.2898], ["As", 0.3754, 0.375, 0.2898], ["As", 0.1246, 0.625, 0.2898], ["As", 0.3754, 0.875, 0.2898], ["As", 0.6246, 0.125, 0.2898], ["As", 0.8754, 0.375, 0.2898], ["As", 0.6246, 0.625, 0.2898], ["As", 0.8754, 0.875, 0.2898], ["Al", 0.0, 0.0, 0.2484], ["Ga", 0.25, 0.25, 0.2484], ["Al", 0.0, 0.5, 0.2484], ["Ga", 0.25, 0.75, 0.2484], ["Al", 0.5, 0.0, 0.2484], ["Ga", 0.75, 0.25, 0.2484], ["Al", 0.5, 0.5, 0.2484], ["Ga", 0.75, 0.75, 0.2484], ["As", 0.1246, 0.375, 0.207], ["As", 0.3754, 0.125, 0.207], ["As", 0.1246, 0.875, 0.207], ["As", 0.3754, 0.625, 0.207], ["As", 0.6246, 0.375, 0.207], ["As", 0.8754, 0.125, 0.207], ["As", 0.6246, 0.875, 0.207], ["As", 0.8754, 0.625, 0.207], ["Al", 0.0, 0.25, 0.1656], ["Ga", 0.25, 0.0, 0.1656], ["Al", 0.0, 0.75, 0.1656], ["Ga", 0.25, 0.5, 0.1656], ["Al", 0.5, 0.25, 0.1656], ["Ga", 0.75, 0.0, 0.1656], ["Al", 0.5, 0.75, 0.1656], ["Ga", 0.75, 0.5, 0.1656], ["As", 0.1246, 0.125, 0.1242], ["As", 0.3754, 0.375, 0.1242], ["As", 0.1246, 0.625, 0.1242], ["As", 0.3754, 0.875, 0.1242], ["As", 0.6246, 0.125, 0.1242], ["As", 0.8754, 0.375, 0.1242], ["As", 0.6246, 0.625, 0.1242], ["As", 0.8754, 0.875, 0.1242], ["Al", 0.9977, 0.0029, 0.0838], ["Ga", 0.2508, 0.2514, 0.0827], ["Al", 0.9999, 0.5, 0.0826], ["Ga", 0.2492, 0.7498, 0.0822], ["Al", 0.499, 0.0038, 0.0817], ["Ga", 0.7479, 0.2502, 0.0817], ["Al", 0.4963, 0.5007, 0.081], ["Ga", 0.7498, 0.7487, 0.0843], ["As", 0.1303, 0.3812, 0.041], ["As", 0.3781, 0.1345, 0.0389], ["As", 0.1128, 0.8707, 0.0427], ["As", 0.3739, 0.6303, 0.0375], ["As", 0.6118, 0.3642, 0.039], ["As", 0.8812, 0.129, 0.0404], ["As", 0.6306, 0.8766, 0.043], ["As", 0.8702, 0.6223, 0.0418], ["Al", 0.0166, 0.2497, 0.0001], ["Ga", 0.2289, 0.0155, 0.0092], ["Al", 0.9813, 0.7547, 0.9992], ["Ga", 0.2664, 0.4854, 0.9963], ["Al", 0.5002, 0.2451, 0.9878], ["Ga", 0.7846, 0.9699, 0.0045], ["Al", 0.5168, 0.7507, 0.0003], ["Ga", 0.7211, 0.5142, 0.0056], ["O", 0.6656, 0.1102, 0.8233], ["Sc", 0.8788, 0.9196, 0.9223], ["O", 0.4748, 0.9206, 0.5393], ["O", 0.9107, 0.0275, 0.4817], ["B", 0.1473, 0.2342, 0.7754], ["B", 0.0743, 0.5622, 0.952], ["O", 0.1234, 0.1422, 0.9829], ["O", 0.9538, 0.2549, 0.5783], ["B", 0.2279, 0.2143, 0.8963], ["Sc", 0.4153, 0.8035, 0.4742], ["O", 0.1507, 0.3264, 0.8007], ["O", 0.3305, 0.156, 0.8858], ["O", 0.3479, 0.0237, 0.7715], ["O", 0.5943, 0.123, 0.9793], ["Sc", 0.9721, 0.1153, 0.5376], ["O", 0.4585, 0.9267, 0.6103], ["O", 0.9393, 0.6201, 0.802], ["Sc", 0.7532, 0.1232, 0.7713], ["O", 0.032, 0.5564, 0.7483], ["O", 0.5057, 0.124, 0.5259], ["O", 0.033, 0.9973, 0.9424], ["O", 0.3613, 0.7296, 0.6962], ["B", 0.2113, 0.4995, 0.5763], ["B", 0.7486, 0.811, 0.8554], ["B", 0.2372, 0.0974, 0.5741], ["O", 0.9026, 0.0327, 0.8743], ["B", 0.451, 0.0044, 0.7496], ["O", 0.6012, 0.7809, 0.4845], ["B", 0.1948, 0.905, 0.6293], ["O", 0.9037, 0.1083, 0.8053], ["O", 0.026, 0.2415, 0.4975], ["B", 0.9313, 0.3604, 0.5859], ["O", 0.781, 0.5622, 0.8443], ["Sc", 0.4284, 0.5855, 0.7868], ["Sc", 0.2419, 0.4886, 0.8839], ["O", 0.6149, 0.6463, 0.9809], ["Sc", 0.1936, 0.283, 0.5197], ["O", 0.862, 0.4455, 0.7699], ["O", 0.9107, 0.4669, 0.5941], ["O", 0.9271, 0.3758, 0.7076], ["O", 0.1742, 0.186, 0.6733], ["O", 0.3864, 0.4146, 0.4346], ["O", 0.3852, 0.3804, 0.9778], ["B", 0.2176, 0.0233, 0.7637], ["O", 0.2544, 0.7295, 0.4586], ["B", 0.3182, 0.4803, 0.7243], ["O", 0.6081, 0.1112, 0.4267], ["O", 0.2515, 0.5626, 0.603], ["O", 0.7086, 0.4922, 0.9515], ["O", 0.2528, 0.8027, 0.6318], ["O", 0.2736, 0.9494, 0.9607], ["O", 0.8777, 0.8501, 0.9787], ["O", 0.9767, 0.5058, 0.9383], ["B", 0.2177, 0.1142, 0.6442], ["O", 0.1231, 0.2441, 0.736], ["O", 0.0687, 0.8232, 0.8928], ["B", 0.8582, 0.3608, 0.7395], ["O", 0.1267, 0.7818, 0.8276], ["O", 0.5877, 0.781, 0.6621], ["Sc", 0.5209, 0.1882, 0.8824], ["B", 0.4863, 0.0136, 0.5128], ["O", 0.8486, 0.7608, 0.8409], ["O", 0.4262, 0.5046, 0.7354], ["O", 0.9032, 0.8608, 0.4362], ["O", 0.1856, 0.0454, 0.7249], ["O", 0.2632, 0.493, 0.6886], ["O", 0.7896, 0.7787, 0.5148], ["B", 0.7968, 0.0367, 0.5014], ["B", 0.1715, 0.8927, 0.8187], ["O", 0.1372, 0.629, 0.8759], ["O", 0.113, 0.5803, 0.443], ["B", 0.3753, 0.3242, 0.4589], ["O", 0.0661, 0.6692, 0.9694], ["O", 0.4615, 0.8424, 0.9644], ["O", 0.75, 0.0149, 0.9523], ["O", 0.7356, 0.8503, 0.8924], ["B", 0.683, 0.7314, 0.6548], ["B", 0.2202, 0.4254, 0.7921], ["O", 0.5539, 0.0345, 0.7717], ["O", 0.1673, 0.438, 0.5493], ["O", 0.286, 0.7001, 0.7638], ["B", 0.5578, 0.7561, 0.8176], ["O", 0.3105, 0.0061, 0.5672], ["Sc", 0.3325, 0.1142, 0.8273], ["B", 0.4215, 0.3801, 0.9384], ["B", 0.0157, 0.253, 0.4578], ["Sc", 0.9339, 0.6233, 0.623], ["O", 0.5612, 0.7011, 0.7839], ["O", 0.7179, 0.6585, 0.4422], ["O", 0.5096, 0.6286, 0.4532], ["O", 0.5091, 0.4579, 0.8154], ["O", 0.4471, 0.2547, 0.8277], ["O", 0.6007, 0.3386, 0.864], ["O", 0.2322, 0.162, 0.6086], ["B", 0.0915, 0.0985, 0.9467], ["O", 0.162, 0.7317, 0.7111], ["O", 0.8048, 0.9796, 0.7393], ["O", 0.2173, 0.9686, 0.8451], ["B", 0.6377, 0.0638, 0.9482], ["B", 0.1432, 0.6741, 0.4654], ["Sc", 0.7152, 0.4684, 0.8867], ["O", 0.9775, 0.3551, 0.4421], ["O", 0.855, 0.3768, 0.9021], ["B", 0.7033, 0.8406, 0.4987], ["Sc", 0.0953, 0.7219, 0.7662], ["O", 0.1562, 0.1283, 0.5464], ["O", 0.0556, 0.5714, 0.6594], ["O", 0.7804, 0.6816, 0.6473], ["B", 0.9003, 0.0736, 0.8404], ["O", 0.9572, 0.3046, 0.9583], ["O", 0.467, 0.2789, 0.48], ["Sc", 0.2226, 0.6445, 0.658], ["O", 0.7869, 0.2662, 0.7456], ["B", 0.5684, 0.0522, 0.8123], ["O", 0.9473, 0.8129, 0.7478], ["B", 0.6422, 0.5945, 0.9444], ["Sc", 0.1873, 0.946, 0.904], ["B", 0.9299, 0.3925, 0.9319], ["O", 0.4952, 0.2812, 0.9351], ["O", 0.1834, 0.1275, 0.7897], ["O", 0.1644, 0.9171, 0.7795], ["O", 0.4851, 0.0208, 0.8404], ["O", 0.364, 0.8833, 0.9054], ["B", 0.0253, 0.866, 0.5825], ["O", 0.2671, 0.4943, 0.8193], ["Sc", 0.4246, 0.8706, 0.6651], ["B", 0.1081, 0.7383, 0.8673], ["O", 0.579, 0.0462, 0.9134], ["B", 0.6169, 0.6825, 0.4593], ["O", 0.9929, 0.7546, 0.5921], ["O", 0.1952, 0.3223, 0.8883], ["O", 0.0585, 0.1547, 0.4349], ["B", 0.5184, 0.3566, 0.8336], ["O", 0.6518, 0.8339, 0.8314], ["O", 0.4611, 0.9837, 0.4749], ["O", 0.6186, 0.6248, 0.9083], ["B", 0.4434, 0.2234, 0.5152], ["O", 0.2621, 0.2722, 0.4623], ["O", 0.1861, 0.5104, 0.949], ["O", 0.2326, 0.4393, 0.7518], ["O", 0.3945, 0.4553, 0.9103], ["O", 0.9898, 0.9251, 0.5492], ["B", 0.8762, 0.8959, 0.7438], ["O", 0.0729, 0.7223, 0.4928], ["O", 0.0963, 0.9319, 0.608], ["O", 0.4065, 0.8627, 0.4215], ["B", 0.4182, 0.9522, 0.5755], ["B", 0.8515, 0.6426, 0.8298], ["O", 0.4538, 0.9706, 0.7128], ["O", 0.2434, 0.9972, 0.6512], ["B", 0.3702, 0.8906, 0.9453], ["Sc", 0.9446, 0.8321, 0.4973], ["O", 0.7062, 0.9597, 0.4919], ["B", 0.1603, 0.1533, 0.7113], ["Sc", 0.0814, 0.4498, 0.7041], ["O", 0.1471, 0.1332, 0.9128], ["O", 0.7969, 0.1104, 0.5311], ["B", 0.9395, 0.5344, 0.7731], ["B", 0.278, 0.7253, 0.7249], ["O", 0.3559, 0.2646, 0.5377], ["Sc", 0.5352, 0.8729, 0.8819], ["O", 0.468, 0.7556, 0.844]]}, "definitions": "The barrier for holes is the channel's valence edge less the insulator's, and that for electrons is the insulator's conduction edge less the channel's. By our own rule, the glass's valence edge passes over one filled level for every 20 anions, which in oxides usually puts it 0.2 to 0.7 eV under the highest, and with nitrogen can put it further. Its conduction edge passes over up to as many empty levels that are spread over fewer than ten atoms.", "run_times": ["r²SCAN and HSE06 on the channel's crystal in our DFT code (8 atoms): 41 s on 16 vCPUs (AMD EPYC).", "melt, quench and vibrations of the glass with PET-MAD, 6 runs (125 atoms): 2,438 to 2,941 s each on 4 vCPUs (AMD EPYC).", "r²SCAN relaxation of the glass in our DFT code, 6 runs (125 atoms): 363 to 1,267 s each on 16 vCPUs (AMD EPYC, Intel Xeon).", "levels of the glass in our DFT code, once with HSE06 and twice with dielectric-dependent PBE0, 6 runs (125 atoms): 294 to 540 s each on 16 vCPUs (AMD EPYC).", "melt and quench of the insulator on the channel with PET-MAD, 10 runs (250 atoms): 692 to 1,489 s each on 16 vCPUs (AMD EPYC, Intel Xeon).", "r²SCAN relaxation of the stack in our DFT code, 10 runs (250 atoms): 233 to 626 s each on 16 vCPUs (AMD EPYC, Intel Xeon)."]}